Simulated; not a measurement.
{"formula": "CeN", "space_group": "Fm-3m", "property": "plasma frequency and Fermi velocity", "method": {"name": "r²SCAN", "program": "The DFT code and BoltzTraP2 26.3.1", "known_error": "In our tests on 28 metals, its plasma frequencies missed the measured ones by 13% in the median and were mostly too high, most of all in the magnets Fe and FeSn, at 1.7 and 2.6 times the measured."}, "notes": ["BoltzTraP2 interpolated the bands from 195 irreducible k-points. The sums over the Fermi surface are at 300 K, without spin–orbit coupling. The plasma frequency is Drude's, unscreened. All electrons are taken to have one mean free path λ, which isn't calculated. Correlations that make electrons heavier are left out.", "These are the figures of the magnetic order that is given, and can change much with that order.", "Where Ce's 4f states lie at the Fermi level, their correlation can make the real velocity and plasma frequency far lower.", "The remaining notes are on the crystal's structure and ground state.", "r²SCAN leaves the 4f electron of trivalent Ce at the Fermi level, which can make an insulator a metal. A partly filled 4f shell has several states in r²SCAN, and a calculation can end in one that is up to 0.1 eV per atom above the lowest.", "r²SCAN can give a metal moments that are too large, or that the real one lacks, and can choose the wrong order."], "caution": "The crystal's structure or ground state is in some doubt; see the notes after the results.", "structure": {"cell": {"a": 5.08}, "sites": [["Ce", "4a", 0, 0, 0], ["N", "4b", 0.5, 0.5, 0.5]], "relaxed_in": "r²SCAN", "starting_structure": "a measured one from the Crystallography Open Database"}, "values": {"plasma_frequency_eV": 3.28, "rms_fermi_velocity_1e5_m_per_s": 2.68, "resistivity_times_mean_free_path_1e-16_ohm_m2": 16.4, "spin_polarisation_of_current_percent": -36}, "ground_state": {"method": "r²SCAN", "program": "dft", "energy_above_hull_meV_per_atom": 0, "magnetic_order": "ferromagnetic", "kind_of_order_is_decided_in_this_method": false}, "notes_on_the_results": {"notes": ["The mean plasma frequency is 1.86 eV for the majority spin and 2.71 eV for the minority spin, which add in squares. In these sums the two spins have 0.79 and 0.15 states per eV and atom, with root-mean-square velocities of 1.65 and 5.57 × 10⁵ m/s. With one relaxation time, the current's spin polarisation is 36%, in favour of the minority spin.", "The remaining notes are on the crystal's structure and ground state.", "The magnetic order is undecided, since the lowest states are too close to rank with confidence."]}, "run_times": {"this_property": ["r²SCAN single point with band energies, 3 runs (2 atoms, 20×20×20 k-mesh, spin-polarised): from 11 s (bands at 84 k-points) to 23 s (bands at 195 k-points) on 4 vCPUs (AMD EPYC), summing to 55 s.", "BoltzTraP2, band interpolation and Boltzmann transport, 2 runs (2 atoms, 4 bands): 9 s (84 irreducible k-points) and 9 s (195 irreducible k-points) on 4 vCPUs (Intel Xeon).", "Together these used 4.9 vCPU-minutes."]}}